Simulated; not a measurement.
{"step": "cyclo[C(C(CH)(CH3))CHCHC(CH2)CHCH]* → cyclo[C(C(C)(CH3))CHCHC(CH2)CHCH]* + H*", "face": "Ru(0001)", "about": "Part of a network of reactions for the thermal atomic layer deposition of Ru on itself. The slab was cut from the crystal at rev-vdW-DF2's lattice (a = 2.711, c = 4.276 Å), and is 6.4 Å thick, with its lowest 50% of atoms held. In rev-vdW-DF2's tests of this slab with Cl, CO and an adatom, a finer k-mesh than the energies' moved an energy of adsorption by up to 0.01 eV (0.5%), a wider cell (where the site was the same) by 0.01 eV (0.6%), and more held layers by 0.07 eV (3.3%), where the percentages are of those energies' mean size.", "method": "Plane-wave PAW DFT in our DFT code. rev-vdW-DF2 made the structures and vibrations, from starts that learned potentials proposed, and r²SCAN+rVV10, optB88-vdW and RPBE are single points on those structures. optB88-vdW is close kin to rev-vdW-DF2, so their agreement shows little, and RPBE has no dispersion, so it binds large fragments too weakly. A star marks what is adsorbed. Each fragment is alone in its cell on a clean face, where a film that grows is crowded and rough. Energies are electronic, with no zero-point energy unless they say so. The slab is Ru100, with its lowest 50 atoms held, in a cell of 1.59 nm² by 25 Å, with a dipole correction. Its k-mesh is 2×2 shifted for structures and 3×3 shifted for energies, which are extrapolated from a Gaussian smearing of 0.2 eV. Each energy had a search for lower electronic states. rev-vdW-DF2's also tested for a magnet, and the other methods have spin only where it found one. Wavenumbers are with the slab held still, so by the reduced mass the stretch of a bond to one of its atoms is too low, by up to about half where that atom is much the lighter. Reactants and products are each at their lowest found, and apart, from runs that aren't among those timed here. Atoms count as bonded within 1.22 times the sum of their covalent radii plus 0.1 Å, and hollows of different stacking aren't told apart.", "search": "The learned potential PET-MAD began 18 scans and 40 guesses with the bonds half made, and refined the lowest, which it also tried at 24 other places. Another learned potential climbed from 32 copies of the lowest tops. DFT tried 2 of the lowest paths, and a lower one may exist. Moves between sites and conformers are taken to be faster than the step. One calculator jumped between all these structures, which is the likely cause of any warning on its trajectory's energy.", "known_errors": ["Against 15 barriers of small molecules on Ru, Rh, Ir and NiAl, derived from measurements (three are those of functionals that match molecular beams, one of them RPBE), the mean absolute error was 0.41 eV (46% of the mean size) in rev-vdW-DF2, 0.50 (55%) in r²SCAN+rVV10, 0.35 (39%) in optB88-vdW and 0.16 (18%) in RPBE. On average rev-vdW-DF2 put the 7 from the gas 0.56 eV (77%) too low, the 5 splittings on the surface 0.29 eV (31%) too low and the 3 recombinations 0.28 eV (22%) too high. In rev-vdW-DF2, 29 differences between them of over 0.2 eV (0.87 on average) were 58% off, and 86% had the right sign. So rev-vdW-DF2 missed our pass mark (0.2 eV and 25%, with differences under 50% off and 85% right in sign). RPBE met it. Trends between faces are barely tested. No measured case had a halogen, a precursor or a large ligand, or was on Mo or a silicide.", "A random 162 steps were searched again on PET-MAD alone, about three times as hard and from another seed. In rev-vdW-DF2 its top was over 0.1 eV lower (about 14% of a typical barrier) in 24, and that much higher in 11. Only 10 of the lower ones were converged saddles that lead to the products, and those were at most 0.5 eV lower.", "As a test of the program alone, VASP made r²SCAN+rVV10 single points on the same structures for 1099 steps of smaller fragments without spin. Its barriers differed from our DFT code's by a mean 0.004 eV (0.6% of their mean size), and by at most 0.03."], "outcome": "The top is a saddle that was converged on DFT's forces, with a negative curvature along its mode. DFT relaxations from its two sides gave the structures before and after it. Those could stop at 0.05 eV/Å, so either may be a shelf and no true minimum.", "top_above_the_reactants_eV": {"rev-vdW-DF2": 0.26, "r²SCAN+rVV10": 0.26, "optB88-vdW": 0.26, "RPBE": 0.23, "range": "0.03 eV, 12% of their mean size (0.00 eV without RPBE)"}, "reaction_energy_eV": {"rev-vdW-DF2": -0.35, "r²SCAN+rVV10": -0.38, "optB88-vdW": -0.35, "RPBE": -0.39, "range": "0.04 eV, 11% of their mean size (0.03 eV without RPBE)", "signs": "agree"}, "rates": {"about": "By transition-state theory, at kT/h over the highest in free energy of the top and the two sides, with no tunnelling, diffusion or count of equivalent paths. Where two fragments meet, a constant is per site, and is to be multiplied by both coverages. The adsorbate's atoms vibrate harmonically on a rigid slab, with imaginary modes and those under 50 cm⁻¹ raised to that, which understates the entropy of what is loosely bound.", "°C": [200, 300, 400], "forward": {"rev-vdW-DF2_zero_point_change_to_the_top_eV": -0.08, "rev-vdW-DF2_prefactor_over_the_top_at_300_°C_per_s": "8.2e+12", "log10_rate_constant_per_s": {"rev-vdW-DF2": [11.0, 11.3, 11.6], "r²SCAN+rVV10": [10.9, 11.3, 11.6], "optB88-vdW": [10.9, 11.3, 11.6], "RPBE": [11.3, 11.6, 11.9], "range": [0.4, 0.3, 0.3], "range_without_RPBE": [0.1, 0.0, 0.0]}}, "backward": {"rev-vdW-DF2_zero_point_change_to_the_top_eV": -0.01, "rev-vdW-DF2_prefactor_over_the_top_at_300_°C_per_s": "1.1e+13", "log10_rate_constant_per_s": {"rev-vdW-DF2": [6.7, 7.8, 8.6], "r²SCAN+rVV10": [6.3, 7.5, 8.4], "optB88-vdW": [6.6, 7.8, 8.6], "RPBE": [6.6, 7.8, 8.6], "range": [0.4, 0.3, 0.2], "range_without_RPBE": [0.4, 0.3, 0.2]}}}, "in_rev-vdW-DF2": {"apart": {"cyclo[C(C(CH)(CH3))CHCHC(CH2)CHCH]*": "C to 3 Ru; C to 1 Ru (×7)", "cyclo[C(C(C)(CH3))CHCHC(CH2)CHCH]*": "C to 3 Ru; C to 1 Ru (×8)", "H*": "H to 3 Ru"}, "along_the_path": {"before": {"eV_against_the_top_on_the_structures_mesh": -0.21, "parting_C1–H2_Å": 1.17, "bonded": "C to 3 Ru; H to 1 Ru; C to 1 Ru (×8)"}, "top": {"eV_against_the_top_on_the_structures_mesh": 0.0, "parting_C1–H2_Å": 1.56, "bonded": "C to 3 Ru; H to 1 Ru; C to 1 Ru (×8)"}, "after": {"eV_against_the_top_on_the_structures_mesh": -0.59, "parting_C1–H2_Å": 3.1, "bonded": "C to 3 Ru; H to 3 Ru; C to 1 Ru (×8)"}}, "at_the_top": {"bonds_to_the_slab_Å": {"C1–Ru(s)": [2.04, 2.04, 2.1], "H2–Ru(s)": [1.68], "C3–Ru(s)": [2.18], "C8–Ru(s)": [2.42], "C9–Ru(s)": [2.17], "C11–Ru(s)": [2.34], "C13–Ru(s)": [2.19], "C14–Ru(s)": [2.24], "C17–Ru(s)": [2.29], "C19–Ru(s)": [2.23]}, "own_bonds_Å": {"C1–C3": 1.45, "C3–C4": 1.51, "C3–C8": 1.46, "C8–C9": 1.45, "C9–C11": 1.43, "C11–C13": 1.46, "C13–C14": 1.43, "C13–C17": 1.46, "C8–C19": 1.46, "C17–C19": 1.42}, "bader_charge_e": -0.89, "bader_charges_e": {"C1": -0.45, "C3": -0.06, "C4": 0.03, "C8": -0.06, "C9": -0.1, "C11": -0.11, "C13": -0.07, "C14": -0.16, "C17": -0.1, "C19": -0.1}, "work_function_eV": {"clean": 5.29, "with_it": 4.4}, "d_band_centre_of_the_bonded_atoms_when_clean_eV": -1.46, "largest_move_of_a_slab_atom_Å": 0.14, "wavenumbers_cm-1": "804i 85 101 128 155 199 249 290 303 317 344 356 398 453 472 497 511 551 558 582 603 639 707 708 753 770 796 832 859 898 925 945 954 996 1019 1062 1117 1217 1222 1255 1268 1297 1352 1359 1377 1390 1410 1414 1428 1457 1808 2910 2971 2993 2995 3013 3043 3067 3067 3082", "structure_Å": "C1 0.00 0.00 1.35; H2 1.24 -0.86 1.75; C3 0.06 1.18 2.18; C4 1.22 1.48 3.10; H5 1.42 2.56 3.19; H6 2.14 1.00 2.74; H7 1.00 1.09 4.11; C8 -1.12 2.03 2.15; C9 -2.44 1.43 2.19; H10 -2.52 0.40 2.54; C11 -3.61 2.25 2.14; H12 -4.57 1.79 2.42; C13 -3.53 3.70 2.16; C14 -4.72 4.50 2.18; H15 -4.64 5.54 2.50; H16 -5.65 4.01 2.50; C17 -2.20 4.30 2.22; H18 -2.13 5.34 2.57; C19 -1.03 3.49 2.26; H20 -0.10 3.93 2.63; Ru(s) -1.41 -0.77 0.09; Ru(s) 1.40 -0.75 0.08; Ru(s) 0.03 1.66 0.05; Ru(s) -2.77 1.60 0.05; Ru(s) -4.12 4.02 0.08; Ru(s) -1.32 4.05 0.12"}}, "notes": ["Whatever has over nine atoms other than H is in a wider cell than the rest. Each energy is taken against its own cell's clean slab."], "run_times": ["a search for a fragment's poses with the learned potential PET-MAD (120 atoms): 830 s on 16 vCPUs (AMD EPYC).", "a search for a step's saddles with the learned potential PET-MAD (120 atoms): 925 s on 16 vCPUs (AMD EPYC).", "rev-vdW-DF2 search for a saddle and its ends in our DFT code, with the learned potential PET-MAD choosing the steps (120 atoms): 1,484 s on 16 vCPUs (AMD EPYC).", "rev-vdW-DF2 relaxation of a slab in our DFT code (100 atoms): 82 s on 16 vCPUs (AMD EPYC).", "rev-vdW-DF2 single point on a slab in our DFT code, with a search for lower electronic states, 3 runs (100 to 120 atoms): 47 to 1,142 s each on 16 vCPUs (AMD EPYC).", "r²SCAN+rVV10 single point on a slab in our DFT code, with a search for lower electronic states, 2 runs (100 to 120 atoms): 266 to 544 s each on 16 vCPUs (AMD EPYC).", "optB88-vdW single point on a slab in our DFT code, with a search for lower electronic states, 2 runs (100 to 120 atoms): 78 to 157 s each on 16 vCPUs (AMD EPYC).", "RPBE single point on a slab in our DFT code, with a search for lower electronic states, 2 runs (100 to 120 atoms): 54 to 124 s each on 16 vCPUs (AMD EPYC).", "searches for saddles and their ends with a learned potential, and not DFT (120 atoms): 25 s on one shared H100.", "rev-vdW-DF2 force constants of an adsorbate by finite differences in our DFT code, 4 runs (120 atoms): 1,309 to 1,571 s each on 16 vCPUs (AMD EPYC)."]}